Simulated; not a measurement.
{"material": "amorphous Ba₀.₆La₀.₄O₁.₂ on InGaAs₂", "family": "amorphous insulators on silicon, germanium and other cubic channels", "design": {"channel": "InGaAs2", "host": "Ba", "guest": "La", "share": 0.4, "nitrogen": 0}, "what": "one cell of amorphous Ba₀.₆La₀.₄O₁.₂", "formula": "Ba24La16O48", "method": "Quenched from the melt with the learned potential PET-MAD, which also gave the vibrations, and relaxed with its cell in r²SCAN (our DFT code). The gap with vibrations is from one snapshot, so its difference from the gap at rest is noisy. A gap is at Γ. It passes over one filled level for every 20 anions, and up to as many empty ones that are spread over fewer than ten atoms. The optical permittivity is from r²SCAN in VASP.", "check_against_measurements": {"summary": "This method failed its check, against internal photoemission from one group on 12 channels and photoemission from seven groups on silicon. Between channels, a change in the insulator's conduction edge over the channel's valence edge was 0.68 eV off (root mean square), where 0.5 was allowed and predicting no change gives 0.70. A change of insulator was 0.69 eV off for electrons, against 0.64, and 0.87 for holes, against 0.92. Without silica, both were about twice as far off as predicting no change. Against internal photoemission, the conduction edges of insulators other than silica lay 0.5 eV too low on silicon, on average, and 0.5 eV too high on germanium. Barriers for holes were 0.7 eV too high on average, and Al₂O₃'s and HfO₂'s on silicon 0.9 to 2.3 eV too high. Nine of the alloy channels weren't compared, SiGe among them. The channel's gap, which the barrier for electrons subtracts, is unchecked, as are the density, the permittivity and the bonds.", "properties": {}}, "caveats": ["By our own rule, a cell is partly crystallised if its cations' strongest Bragg peak is over half a perfect crystal's. Glassy ones have 0.15 to 0.4 of it, and some lie between.", "The hybrid's gaps of these glasses can miss those of real films by about 2 eV either way. Silica's is 9.9 eV against a measured 8.9 (Afanas'ev and Stesmans, 2000)."], "quench_ps": 13.8, "partly_crystallised": false, "density_g_cm3": 5.088, "optical_permittivity_zz": 3.525, "gap_ev": {"r2scan": 2.358, "hse06": 3.151, "dielectric_dependent_pbe0": 4.121, "dielectric_dependent_pbe0_with_vibrations": 3.941}, "cations": {"Ba": {"anions_around": 4.833, "median_bond_angstrom": 2.649}, "La": {"anions_around": 5.812, "median_bond_angstrom": 2.416}}, "largest_force_left_ev_angstrom": 0.229, "structure_from_learned_potential": {"lattice_angstrom": [[12.863, 0.0, 0.0], [0.0, 12.863, 0.0], [0.0, 0.0, 12.863]], "sites_fractional": [["O", 0.2158, 0.9821, 0.1564], ["O", 0.1884, 0.0239, 0.7783], ["Ba", 0.8115, 0.1391, 0.9538], ["O", 0.7603, 0.6454, 0.3773], ["O", 0.236, 0.8434, 0.3923], ["La", 0.4828, 0.4328, 0.2323], ["Ba", 0.1464, 0.0534, 0.9752], ["Ba", 0.1059, 0.7313, 0.5066], ["O", 0.9881, 0.8502, 0.4181], ["O", 0.9828, 0.102, 0.5856], ["Ba", 0.502, 0.7474, 0.7468], ["O", 0.6313, 0.5935, 0.0725], ["Ba", 0.4864, 0.1218, 0.7565], ["La", 0.9009, 0.7602, 0.7384], ["La", 0.5615, 0.1618, 0.1733], ["Ba", 0.6162, 0.7354, 0.2526], ["O", 0.8147, 0.9057, 0.6326], ["O", 0.5213, 0.8325, 0.4074], ["O", 0.2999, 0.6934, 0.9365], ["La", 0.7196, 0.7108, 0.9727], ["O", 0.8896, 0.294, 0.0578], ["O", 0.8741, 0.9372, 0.8609], ["O", 0.5286, 0.9429, 0.7919], ["O", 0.6871, 0.123, 0.7737], ["La", 0.7783, 0.9827, 0.1983], ["O", 0.9622, 0.168, 0.8314], ["Ba", 0.7258, 0.5345, 0.702], ["Ba", 0.2743, 0.9762, 0.5648], ["La", 0.1047, 0.9481, 0.3041], ["Ba", 0.2128, 0.7811, 0.1166], ["O", 0.3388, 0.797, 0.628], ["O", 0.8688, 0.6286, 0.621], ["O", 0.639, 0.0156, 0.0893], ["Ba", 0.8947, 0.4925, 0.4343], ["O", 0.4123, 0.1295, 0.0774], ["O", 0.0983, 0.4969, 0.0327], ["O", 0.7409, 0.3957, 0.5574], ["La", 0.4415, 0.6475, 0.0362], ["O", 0.3644, 0.4934, 0.106], ["Ba", 0.3869, 0.9334, 0.2855], ["La", 0.2527, 0.1685, 0.1991], ["O", 0.4321, 0.0913, 0.5803], ["O", 0.9071, 0.295, 0.3785], ["Ba", 0.7138, 0.7617, 0.5225], ["Ba", 0.0749, 0.2121, 0.4453], ["O", 0.0221, 0.6195, 0.3572], ["O", 0.2271, 0.0929, 0.3761], ["O", 0.5645, 0.3289, 0.103], ["O", 0.906, 0.6967, 0.915], ["O", 0.5049, 0.5835, 0.3313], ["O", 0.0262, 0.8224, 0.1856], ["O", 0.9198, 0.0365, 0.0927], ["Ba", 0.104, 0.627, 0.9099], ["La", 0.7127, 0.9445, 0.7756], ["O", 0.4986, 0.0977, 0.3296], ["Ba", 0.0446, 0.3259, 0.949], ["Ba", 0.7418, 0.4263, 0.1158], ["La", 0.9452, 0.8587, 0.0194], ["Ba", 0.3977, 0.705, 0.4645], ["O", 0.2011, 0.2368, 0.0293], ["O", 0.7649, 0.8954, 0.356], ["La", 0.0124, 0.0218, 0.74], ["O", 0.5458, 0.3464, 0.392], ["La", 0.8778, 0.9928, 0.4756], ["O", 0.747, 0.1656, 0.2364], ["O", 0.348, 0.3127, 0.2506], ["La", 0.7263, 0.2672, 0.3914], ["O", 0.7314, 0.4302, 0.305], ["Ba", 0.1774, 0.4529, 0.1973], ["O", 0.5523, 0.7589, 0.9408], ["La", 0.9366, 0.2102, 0.213], ["O", 0.9731, 0.0691, 0.3352], ["O", 0.7892, 0.8026, 0.1209], ["O", 0.1053, 0.2694, 0.2449], ["O", 0.0612, 0.8265, 0.6902], ["Ba", 0.2328, 0.8314, 0.7944], ["Ba", 0.4844, 0.9373, 0.0017], ["La", 0.9067, 0.7401, 0.296], ["Ba", 0.3794, 0.3161, 0.0033], ["O", 0.7462, 0.1228, 0.5047], ["Ba", 0.8154, 0.2213, 0.6575], ["O", 0.1119, 0.8411, 0.9627], ["O", 0.4227, 0.7933, 0.1422], ["O", 0.7125, 0.7468, 0.7791], ["La", 0.6276, 0.5066, 0.4419], ["Ba", 0.3977, 0.2288, 0.4377], ["O", 0.5864, 0.6166, 0.5895], ["Ba", 0.5847, 0.0069, 0.4792]]}, "structure_after_r2scan": {"lattice_angstrom": [[12.661, 0.8, -0.213], [0.8, 12.729, -0.25], [-0.213, -0.25, 12.789]], "sites_fractional": [["O", 0.223, 0.9915, 0.1866], ["O", 0.1943, 0.027, 0.7773], ["Ba", 0.7993, 0.1392, 0.9579], ["O", 0.793, 0.6334, 0.3573], ["O", 0.2508, 0.827, 0.3692], ["La", 0.4287, 0.4717, 0.2334], ["Ba", 0.196, 0.0464, 0.0002], ["Ba", 0.1398, 0.7248, 0.501], ["O", 0.0055, 0.8463, 0.4179], ["O", 0.9619, 0.0935, 0.5978], ["Ba", 0.5155, 0.7374, 0.7469], ["O", 0.6767, 0.5661, 0.0164], ["Ba", 0.4662, 0.1308, 0.7773], ["La", 0.9255, 0.7454, 0.7348], ["La", 0.5323, 0.1834, 0.1878], ["Ba", 0.6411, 0.7437, 0.2369], ["O", 0.7991, 0.8992, 0.6281], ["O", 0.5442, 0.8326, 0.4123], ["O", 0.3799, 0.6584, 0.8729], ["La", 0.7621, 0.6961, 0.963], ["O", 0.8725, 0.3002, 0.0501], ["O", 0.883, 0.9328, 0.8583], ["O", 0.5223, 0.9427, 0.7778], ["O", 0.6667, 0.1181, 0.7876], ["La", 0.7805, 0.9876, 0.199], ["O", 0.9268, 0.1765, 0.823], ["Ba", 0.7571, 0.527, 0.69], ["Ba", 0.2825, 0.9984, 0.5811], ["La", 0.1035, 0.952, 0.3122], ["Ba", 0.2443, 0.7616, 0.1593], ["O", 0.3403, 0.8014, 0.6201], ["O", 0.8988, 0.6069, 0.6143], ["O", 0.6026, 0.9987, 0.1472], ["Ba", 0.9202, 0.4913, 0.4301], ["O", 0.3791, 0.1359, 0.0658], ["O", 0.1489, 0.4426, 0.9966], ["O", 0.7545, 0.383, 0.5305], ["La", 0.488, 0.6389, 0.0173], ["O", 0.3274, 0.5707, 0.1032], ["Ba", 0.4039, 0.9327, 0.2825], ["La", 0.2439, 0.1743, 0.2458], ["O", 0.4226, 0.1375, 0.5912], ["O", 0.8564, 0.349, 0.2974], ["Ba", 0.7242, 0.7517, 0.5102], ["Ba", 0.0457, 0.2101, 0.4706], ["O", 0.0515, 0.5998, 0.3439], ["O", 0.1929, 0.085, 0.4091], ["O", 0.5143, 0.3519, 0.1051], ["O", 0.9593, 0.6911, 0.9064], ["O", 0.5774, 0.5603, 0.2605], ["O", 0.0442, 0.8183, 0.1899], ["O", 0.9218, 0.0333, 0.0944], ["Ba", 0.1837, 0.6071, 0.935], ["La", 0.709, 0.9333, 0.7785], ["O", 0.4371, 0.1272, 0.3264], ["Ba", 0.0175, 0.3187, 0.9345], ["Ba", 0.7108, 0.4126, 0.1409], ["La", 0.9776, 0.8549, 0.0174], ["Ba", 0.417, 0.7083, 0.4641], ["O", 0.1159, 0.2153, 0.0871], ["O", 0.7821, 0.8844, 0.3472], ["La", 0.0129, 0.0184, 0.7518], ["O", 0.4318, 0.4978, 0.4239], ["La", 0.8742, 0.9775, 0.4847], ["O", 0.7262, 0.1736, 0.2035], ["O", 0.3123, 0.3382, 0.2335], ["La", 0.7512, 0.2429, 0.3776], ["O", 0.5768, 0.3201, 0.3468], ["Ba", 0.1239, 0.4495, 0.207], ["O", 0.5866, 0.7658, 0.9455], ["La", 0.9546, 0.2108, 0.1895], ["O", 0.9334, 0.0939, 0.3476], ["O", 0.8186, 0.7981, 0.1132], ["O", 0.0957, 0.2859, 0.305], ["O", 0.0702, 0.8249, 0.6849], ["Ba", 0.2445, 0.8211, 0.7931], ["Ba", 0.4853, 0.9362, 0.0072], ["La", 0.9262, 0.7381, 0.2872], ["Ba", 0.3282, 0.3295, 0.0218], ["O", 0.7269, 0.1159, 0.4989], ["Ba", 0.784, 0.2111, 0.6676], ["O", 0.1562, 0.8344, 0.9787], ["O", 0.4447, 0.7895, 0.1306], ["O", 0.7407, 0.7285, 0.7747], ["La", 0.6171, 0.4949, 0.4311], ["Ba", 0.4107, 0.2933, 0.4486], ["O", 0.6079, 0.613, 0.5769], ["Ba", 0.5655, 0.0261, 0.4856]]}, "run_times": ["r²SCAN and HSE06 on the channel's crystal in our DFT code (8 atoms): 279 s on 16 vCPUs (AMD EPYC).", "melt, quench and vibrations of the glass with PET-MAD, 6 runs (88 atoms): 822 to 1,468 s each on 4 vCPUs (AMD EPYC, Intel Xeon).", "r²SCAN relaxation of the glass in our DFT code, 6 runs (88 atoms): 167 to 626 s each on 16 vCPUs (AMD EPYC, Intel Xeon).", "levels of the glass in our DFT code, once with HSE06 and twice with dielectric-dependent PBE0, 6 runs (88 atoms): 311 to 459 s each on 16 vCPUs (AMD EPYC, Intel Xeon).", "melt and quench of the insulator on the channel with PET-MAD, 10 runs (221 atoms): 669 to 2,112 s each on 16 vCPUs (AMD EPYC, Intel Xeon).", "r²SCAN relaxation of the stack in our DFT code, 10 runs (221 atoms): 348 to 689 s each on 16 vCPUs (AMD EPYC, Intel Xeon)."]}